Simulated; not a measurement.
{"film": "hydrogenated amorphous silicon carbide (SiC:H) with 42% H", "guest": "Be", "charge": "0", "method": "Plane-wave PAW DFT in our DFT code, at Γ, in fixed periodic cells with one added atom of the guest. Many starts were proposed by a learned potential, and r²SCAN found every structure here, with a cutoff of 330 eV, coarse grids and a held total spin. Energies are single points at those structures, with a free spin and the program's search for lower electronic states, in r²SCAN, r²SCAN+rVV10 and PBEsol at 570 eV, and in HSE06 and DD-PBE0 at 510 eV. (The cutoffs are smooth, and the program's warnings quote their upper ends, 10% higher.) Another method may prefer another site, spin or path than r²SCAN's. DD-PBE0 is PBE0 with 1/ε∞ of exact exchange, here 0.24. A full shell with a wide gap was tested for a magnetic state only in r²SCAN. There is no spin–orbit coupling, and no thermal or zero-point term. A cell's highest filled and lowest empty Kohn–Sham levels are given where they lie at the guest, shifted for its images, which can put them outside the gap.", "cells": "The film is modelled by 5 periodic cells, with no surface, which were chosen from 12 for a low energy and a wide gap. Each was built from chosen groups, with no dangling bond, by Wooten, Winer and Weaire's bond switching on our own rough springs, at a chosen 1.95 g/cm³, so its chemistry is assumed, and a deposited film has more defects. The learned potential PET-MAD-S 1.6 then relaxed each, with or without a brief anneal, and kept whichever of 70 or more local disturbances lowered it, and r²SCAN+rVV10 relaxed it to zero stress. This record uses 3 of them.", "check_against_measurements": "This film and charge haven't been checked. In the method's main check, which it missed, singly charged ions' barriers in SiO₂ and As₂Se₃ were about a quarter too low. Six looser comparisons were from 56% too low to 31% too high, and four disputed or doubtful measurements were missed by factors of 2 to 9.", "known_errors": "Cells' barriers scatter by a median 21% of their mean. A missed chain leaves a barrier too high, and a missed site too low. Searched twice as hard from another seed, 11 barriers under 2.8 eV moved by a mean of 7% (37% at worst). Higher ones are usually too high: 11 moved by a mean of 12% (39% at worst), mostly downwards. The RPA, at r²SCAN's structures, differed from 113 full shells' barriers by a mean of 4%, and VASP's r²SCAN from 14 barriers by 1%. In cells four times as large, 9 barriers at charge +1 moved by a mean of 1.4%, and 3 other saddles weren't found again. Real films have rarer and deeper traps, and other defects, than a few small cells do.", "film_alone": {"atoms_in_a_cell": {"Si": 40, "C": 44, "H": 60}, "density_g_per_cm3": 1.98, "r²SCAN_permittivity_at_Γ_as_a_median_of_three_cells": {"static": 5.76, "optical": 4.25}, "gap_at_Γ_eV": {"r²SCAN": 3.09, "r²SCAN+rVV10": 3.06, "PBEsol": 2.67, "HSE06": 3.7, "DD-PBE0": 4.37}}, "definitions": "A cell's barrier is the highest top on the lowest chain of hops found that takes the guest from its lowest site to a site at least 10 Å away, and counts from the lowest site. The search, in r²SCAN, pulled the guest from the low sites in many directions, ran elastic bands between some of them, converged the saddles that mattered, and relaxed to both sides of each. The other methods were run only at the first site and r²SCAN's one or two highest tops, so they can miss their own highest. It's that atom's own barrier, with no field and no other defect. The charge is the whole cell's, and the barrier has no correction for its images. The film's strain energy is that of its atoms as they stand, with the guest taken away, over the untouched film. Its lasting change compares the last site with the first, each emptied and relaxed. Two of the film's atoms count as bonded up to 0.33 Å over their covalent radii's sum, unless both are Si, Ge, B or P and they share two or more N, O or C neighbours. A bond is listed as broken or made only if their distance also changes by over 0.5 Å, and a metal's contacts with metals, Si or Ge aren't listed.", "this_charge's_mean_energy_over_the_stablest_at_mid-gap_eV": {"r²SCAN": 0.0, "HSE06": 0.0}, "mean_barrier_eV": {"r²SCAN": 3.39, "r²SCAN+rVV10": 3.35, "PBEsol": 3.07, "HSE06": 3.52, "DD-PBE0": 3.52}, "methods_spread_percent_of_r²SCAN's": 13, "methods_agree_on_the_cells'_order": true, "rates": {"about": "log₁₀ of the rate a second of such a move, from each method's mean barrier, with an assumed prefactor of 10¹³ a second, no field, and the film and the charge unchanged. An error of 0.2 eV is 1.5 powers of ten at 400 °C.", "100 °C": {"r²SCAN": -32.8, "r²SCAN+rVV10": -32.2, "PBEsol": -28.5, "HSE06": -34.5, "DD-PBE0": -34.5, "r²SCAN's_slowest_and_fastest_cells": [-38.5, -26.1]}, "400 °C": {"r²SCAN": -12.4, "r²SCAN+rVV10": -12.1, "PBEsol": -10.0, "HSE06": -13.4, "DD-PBE0": -13.4, "r²SCAN's_slowest_and_fastest_cells": [-15.6, -8.7]}}, "by_cell": {"cell 1": {"search": "10 paths that a learned potential proposed, 248 pulls (30 of them drawing together atoms of the film that had lost a bond) and 20 bands met 167 sites and 41 converged saddles, in 14,256 force calls, of which the last 7,505 gained little or nothing.", "barrier_eV": {"r²SCAN": 2.9, "r²SCAN+rVV10": 2.89, "PBEsol": 2.75, "HSE06": 3.0, "DD-PBE0": 3.0}, "r²SCAN": {"lowest_site": {"film's_bonds_changed": {"broken": {"C–H": 1}}, "neighbours_Å": "H 1.36, C 1.71, C 1.86", "cell's_moment_μB": 0, "film's_strain_energy_eV": 4.49, "atoms_within_3.6_Å_of_the_guest_xyz": "H -0.97 0.26 0.92; C 0.02 -1.07 -1.34; C 1.54 0.92 0.50; H -0.92 -1.60 -1.20; H -1.18 2.04 -0.72; Si 1.25 1.77 -1.29; Si 1.96 -0.63 1.55; H 0.72 -1.14 2.20; H -2.53 -1.01 0.41; Si 1.56 -2.10 -1.11; Si 0.88 1.92 1.97; C -0.48 2.50 -1.42; H -1.41 2.45 1.20; Si 0.27 -0.49 -3.08; H -3.11 0.44 -0.74; C 2.61 -1.95 0.49; H 0.82 0.95 3.10; C 1.68 0.76 -2.80; H -2.49 0.89 2.07; H -0.84 2.27 -2.42; C -0.75 2.80 1.99"}, "highest_top": {"distance_from_the_lowest_site_Å": 8.3, "film's_bonds_changed_since_then": {"broken": {"Si–C": 1}, "made": {"Si–C": 1}}, "neighbours_Å": "H 1.32, H 1.54, H 1.83, C 2.02", "cell's_moment_μB": 0, "highest_filled_level": {"over_the_film's_valence_edge_eV": 0.7, "share_on_the_guest": 0.0}, "film's_strain_energy_eV": 5.29, "atoms_within_3.6_Å_of_the_guest_xyz": "H -1.16 -0.59 0.23; H -0.31 0.97 -1.15; H -0.08 1.07 1.49; H 0.18 -1.50 -1.20; C 2.01 0.07 -0.21; Si 1.16 1.51 -1.11; Si 1.46 -1.72 -0.42; H -2.79 -0.09 0.18; H -1.98 -1.22 1.87; C 0.94 -2.61 1.11; Si -0.99 0.87 2.74; H 0.31 -0.16 -3.09; H -1.55 2.73 -0.40; C -1.37 -1.00 2.74; H -1.82 -2.51 -0.91; Si 2.85 0.39 1.53; C 1.11 3.30 -0.75; H -2.40 0.09 -2.65"}, "hops": [{"top_eV": 2.39, "neighbours_at_the_top_Å": "H 1.31, H 1.43, H 1.44", "next_site_eV": 1.98, "neighbours_there_Å": "H 1.33, H 1.45, H 1.50, H 1.74", "guest_moves_Å": 3.6, "film's_largest_move_Å": 4.1, "lesser_sites_passed": 1}, {"top_eV": 2.88, "neighbours_at_the_top_Å": "H 1.32, H 1.43, C 2.02", "next_site_eV": 1.88, "neighbours_there_Å": "H 1.33, H 1.45, H 1.45, H 1.53", "guest_moves_Å": 3.7, "film's_largest_move_Å": 3.6, "lesser_sites_passed": 3}, {"top_eV": 2.9, "neighbours_at_the_top_Å": "H 1.32, H 1.54, H 1.83, C 2.02", "next_site_eV": 1.15, "neighbours_there_Å": "H 1.38, C 1.81, C 1.94, C 2.03, Si 2.20", "guest_moves_Å": 3.9, "film's_largest_move_Å": 3.3, "lesser_sites_passed": 2}, {"top_eV": 2.19, "neighbours_at_the_top_Å": "H 1.55, H 1.59, C 1.75, C 2.14, Si 2.58", "next_site_eV": 1.71, "neighbours_there_Å": "H 1.63, C 1.71, C 1.83, Si 2.45", "guest_moves_Å": 0.4, "film's_largest_move_Å": 2.2}, {"top_eV": 2.17, "neighbours_at_the_top_Å": "H 1.49, H 1.72, C 1.75, Si 2.30, Si 2.63", "next_site_eV": 1.81, "neighbours_there_Å": "H 1.39, H 1.50, C 1.71, C 2.01", "guest_moves_Å": 1.6, "film's_largest_move_Å": 0.9}], "film's_bonds_changed_at_the_end": {"broken": {"Si–C": 1}, "made": {"Si–C": 1}}, "lasting_change_in_the_film_eV": 2.36}}, "cell 2": {"search": "12 paths that a learned potential proposed, 209 pulls (65 of them drawing together atoms of the film that had lost a bond) and 11 bands met 138 sites and 31 converged saddles, in 12,058 force calls, of which the last 7,089 gained little or nothing.", "barrier_eV": {"r²SCAN": 3.45, "r²SCAN+rVV10": 3.4, "PBEsol": 3.17, "HSE06": 3.71, "DD-PBE0": 3.72}, "r²SCAN": {"lowest_site": {"film's_bonds_changed": {"broken": {"Si–C": 3}, "made": {"Si–C": 1}}, "neighbours_Å": "C 1.63, C 1.64", "cell's_moment_μB": 0, "film's_strain_energy_eV": 2.83, "atoms_within_3.6_Å_of_the_guest_xyz": "C -1.35 -0.91 -0.12; C 1.09 0.81 0.91; H 1.90 0.06 1.02; H 0.59 0.96 -1.98; Si -2.34 0.39 -0.97; Si -0.66 1.77 -1.82; H 0.13 -0.77 -2.52; Si 0.20 0.83 2.55; Si -2.07 -1.13 1.52; Si -1.23 -2.34 -1.21; C -1.67 0.48 2.50; Si 2.00 2.35 0.56; C -0.38 -1.69 -2.83; H -0.27 -3.27 -0.54; H 1.08 -1.44 2.90; H -1.37 -2.28 2.15; H 2.56 2.24 -0.80"}, "highest_top": {"distance_from_the_lowest_site_Å": 5.6, "film's_bonds_changed_since_then": {"broken": {"Si–C": 4}, "made": {"Si–C": 3}}, "neighbours_Å": "C 1.74, C 2.04, Si 2.57", "cell's_moment_μB": 0, "highest_filled_level": {"over_the_film's_valence_edge_eV": 0.25, "share_on_the_guest": 0.15}, "film's_strain_energy_eV": 6.22, "atoms_within_3.6_Å_of_the_guest_xyz": "C 0.99 -1.43 0.01; H 0.27 1.52 1.06; H 1.18 -1.25 -1.05; C 0.59 1.16 -1.57; H -1.58 -1.27 -1.59; Si -1.68 -1.01 1.67; Si 1.76 1.89 1.00; H -1.47 2.47 -0.45; Si 0.06 -0.03 -2.93; Si 2.72 -1.01 0.51; H -0.69 0.62 3.03; C -1.57 -0.89 -2.61; Si -0.59 2.67 -1.64; Si 0.43 -3.18 -0.26; C 2.92 0.63 1.38; H 0.55 -0.57 3.35; H -2.30 -0.12 2.70"}, "hops": [{"top_eV": 3.23, "neighbours_at_the_top_Å": "H 1.37, C 1.75, C 1.78", "next_site_eV": 1.1, "neighbours_there_Å": "H 1.34, C 1.68, H 1.87", "guest_moves_Å": 2.2, "film's_largest_move_Å": 2.1, "lesser_sites_passed": 2}, {"top_eV": 2.69, "neighbours_at_the_top_Å": "H 1.36, H 1.44, C 1.67, C 1.79", "next_site_eV": 1.77, "neighbours_there_Å": "H 1.33, C 1.70, H 1.77", "guest_moves_Å": 3.6, "film's_largest_move_Å": 2.1, "lesser_sites_passed": 4}, {"top_eV": 2.98, "neighbours_at_the_top_Å": "H 1.43, H 1.43, H 1.66, C 1.80", "next_site_eV": 1.04, "neighbours_there_Å": "H 1.33, H 1.43, C 1.69", "guest_moves_Å": 2.1, "film's_largest_move_Å": 2.1, "lesser_sites_passed": 1}, {"top_eV": 2.33, "neighbours_at_the_top_Å": "H 1.39, H 1.61, C 1.79, C 2.21", "next_site_eV": 0.75, "neighbours_there_Å": "H 1.57, C 1.75, C 1.76", "guest_moves_Å": 2.0, "film's_largest_move_Å": 2.6}, {"top_eV": 3.45, "neighbours_at_the_top_Å": "C 1.74, C 2.04, Si 2.57", "next_site_eV": 0.33, "neighbours_there_Å": "C 1.83, C 1.84, C 1.88, Si 2.26", "guest_moves_Å": 3.7, "film's_largest_move_Å": 2.2, "lesser_sites_passed": 2}, {"top_eV": 3.36, "neighbours_at_the_top_Å": "H 1.41, C 1.67, C 1.75, H 1.82, Si 2.30", "next_site_eV": 2.15, "neighbours_there_Å": "H 1.38, C 1.76, C 1.86, H 1.87", "guest_moves_Å": 3.2, "film's_largest_move_Å": 1.9, "lesser_sites_passed": 1}], "film's_bonds_changed_at_the_end": {"broken": {"Si–C": 2, "C–H": 1}, "made": {"Si–C": 3}}, "lasting_change_in_the_film_eV": -1.62}}, "cell 3": {"search": "6 paths that a learned potential proposed, 387 pulls (46 of them drawing together atoms of the film that had lost a bond) and 16 bands met 176 sites and 39 converged saddles, in 18,605 force calls, of which the last 7,351 gained little or nothing.", "barrier_eV": {"r²SCAN": 3.81, "r²SCAN+rVV10": 3.76, "PBEsol": 3.3, "HSE06": 3.85, "DD-PBE0": 3.85}, "r²SCAN": {"lowest_site": {"film's_bonds_changed": {"broken": {"Si–C": 2, "C–H": 2}, "made": {"Si–Si": 1, "C–H": 2}}, "neighbours_Å": "H 1.56, C 1.70, C 1.74", "cell's_moment_μB": 0, "film's_strain_energy_eV": 3.06, "atoms_within_3.6_Å_of_the_guest_xyz": "H 1.18 -0.35 -0.96; C -0.16 -1.36 1.02; C -0.21 1.73 -0.05; H -0.24 -1.05 -1.87; H 0.35 2.09 -0.92; H -1.27 1.92 -0.28; H -1.85 -0.62 -1.26; Si 1.33 -0.88 2.08; C -1.30 -1.26 -1.96; Si 2.39 -1.21 -0.58; Si -1.70 -1.17 2.04; H -2.20 0.24 1.93; Si 0.24 2.74 1.45; C 2.89 -0.47 1.06; Si 0.38 -3.11 0.50; H -0.52 2.15 2.60; H 1.02 -1.35 -3.02"}, "highest_top": {"distance_from_the_lowest_site_Å": 10.0, "film's_bonds_changed_since_then": {"broken": {"Si–H": 1, "Si–Si": 1}, "made": {"Si–C": 2}}, "neighbours_Å": "H 1.34, H 1.87, C 2.09, Si 2.10", "cell's_moment_μB": 0, "film's_strain_energy_eV": 4.54, "atoms_within_3.6_Å_of_the_guest_xyz": "H 0.94 -0.85 0.44; H -1.62 -0.51 0.78; H 1.01 1.60 0.33; C -2.08 0.10 -0.02; C 0.06 0.43 -2.04; Si -1.17 1.44 -0.98; C 0.02 2.10 0.30; H -0.13 -0.65 -2.04; H 1.12 0.65 -1.90; H -2.50 -0.62 -0.74; Si -0.54 1.86 2.09; H -0.30 -1.32 2.68; Si 0.19 0.01 3.10"}, "hops": [{"top_eV": 3.69, "neighbours_at_the_top_Å": "C 1.69, C 1.74, Si 2.23, Si 2.29", "next_site_eV": 1.94, "neighbours_there_Å": "C 1.70, C 1.80, Si 2.09, Si 2.20", "guest_moves_Å": 3.2, "film's_largest_move_Å": 1.6}, {"top_eV": 2.6, "neighbours_at_the_top_Å": "C 1.63, Si 2.00, Si 2.16", "next_site_eV": 2.23, "neighbours_there_Å": "H 1.52, C 1.75, C 2.07, Si 2.07, Si 2.23, Si 2.34", "guest_moves_Å": 1.8, "film's_largest_move_Å": 0.8}, {"top_eV": 3.26, "neighbours_at_the_top_Å": "H 1.39, C 1.80, C 1.82, Si 2.10, Si 2.11, Si 2.16, Si 2.27", "next_site_eV": 1.24, "neighbours_there_Å": "H 1.34, H 1.59, C 1.70", "guest_moves_Å": 2.1, "film's_largest_move_Å": 2.7}, {"top_eV": 3.41, "neighbours_at_the_top_Å": "H 1.34, H 1.41, H 1.65, H 1.80", "next_site_eV": 2.67, "neighbours_there_Å": "H 1.35, H 1.55, H 1.84", "guest_moves_Å": 1.0, "film's_largest_move_Å": 2.1}, {"top_eV": 3.8, "neighbours_at_the_top_Å": "H 1.44, H 1.53, H 1.70, Si 2.46", "next_site_eV": 1.92, "neighbours_there_Å": "H 1.36, H 1.79, Si 2.25", "guest_moves_Å": 0.3, "film's_largest_move_Å": 3.3}, {"top_eV": 3.81, "neighbours_at_the_top_Å": "H 1.34, H 1.87, C 2.09, Si 2.10", "next_site_eV": 3.34, "neighbours_there_Å": "H 1.35, H 1.76, C 1.97, Si 2.24, Si 2.29, Si 2.35", "guest_moves_Å": 3.0, "film's_largest_move_Å": 2.6}], "film's_bonds_changed_at_the_end": {"broken": {"Si–H": 1, "Si–Si": 1}, "made": {"Si–C": 2}}, "lasting_change_in_the_film_eV": 1.7}}}, "doubts": ["Some of these results are doubtful; see the notes after them."], "notes_on_the_results": {"doubts": ["In cell 1 the guest leaves the film damaged, so a lower way probably exists, which may be a collective one.", "In cell 2 the guest leaves the film damaged, so a lower way probably exists, which may be a collective one.", "In cell 3 the guest leaves the film damaged, so a lower way probably exists, which may be a collective one."]}, "run_times": ["further relaxations at one charge, in r²SCAN at the searches' cutoff, in our DFT code, 3 runs (145 atoms): 64 to 67 s each on one H100.", "a stretch of the search for hops, in r²SCAN at the searches' cutoff, in our DFT code, 6 runs (145 atoms): 441 to 1,367 s each on one H100.", "searches for saddles and their ends with a learned potential, and not DFT, 6 runs (145 atoms): 502 to 639 s each on one shared H100.", "saddles from proposed paths, in r²SCAN at the searches' cutoff, in our DFT code, 3 runs (145 atoms): 104 to 183 s each on one H100.", "bands that could complete a lower chain, in r²SCAN at the searches' cutoff, in our DFT code (145 atoms): 76 s on one H100.", "single points in r²SCAN, with the search for lower states, in our DFT code, 12 runs (144 to 145 atoms): 88 to 522 s each on 8 vCPUs (AMD EPYC 9755).", "single points in r²SCAN, then r²SCAN+rVV10, then PBEsol, with the search for lower states, in our DFT code, 9 runs (145 atoms): 85 to 212 s each on 8 vCPUs (AMD EPYC 9755).", "single points in HSE06, then DD-PBE0, with the search for lower states, in our DFT code, 9 runs (145 atoms): 13 to 29 s each on one H100.", "relaxations of the film with the guest taken out, in r²SCAN at the searches' cutoff, in our DFT code, 3 runs (144 atoms): 302 to 414 s each on 4 vCPUs (AMD EPYC 9755)."]}